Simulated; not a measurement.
{"formula": "Zr3SiO8", "space_group": "I-42m", "property": "core-level shift in X-ray photoemission", "of": {"line": "Zr 3d", "reference": "zirconium, in space group 194"}, "method": {"name": "r²SCAN without spin–orbit coupling, with a core electron taken out of one atom in a supercell of 96 atoms, and the valence electrons relaxed (ΔSCF). Our own script subtracts the reference crystal's result", "program": "VASP 6.6.1, with our DFT code and pydefect 0.10.1 for a charged supercell's images", "known_error": "In our tests on 16 lines of oxides with a gap, 11 shifts were 0.4 to 1.5 eV above the measured ones, by 1.1 on average, and the others, which were Ti's and those of the narrow-gap Bi₂O₂Se, were up to 0.8 below them."}, "notes": ["The hole leaves the supercell charged. The screening part includes a correction of +0.44 eV for its periodic images, with the electrons' permittivity of 4.4 to 4.7 that our DFT code gives in r²SCAN.", "Counted from the valence band's top, as the known error's measurements of such crystals are too, a shift tells as much of that top as of the atom's charge. Counted from the Fermi level, as most spectra are, the line would lie higher by up to that top's real distance from the conduction band. The top is r²SCAN's, whose error differs between kinds of state, so a small shift between two crystals with unlike tops may be the functional's.", "The sites of Zr are numbered as the structure lists them, and a value without a site is the mean over its atoms.", "A positive shift is a higher binding energy than the reference's. The initial-state part is from the level's depth in the ground state, and the screening part is positive where the hole is screened less well than in the reference. Satellites, vibrations and surfaces are left out.", "The level's depth is from the crystal's own cell, and the screening part from two runs of the supercell with the same settings, with the hole and without. There the hole's atom is a species of its own, and the others may have softer PAW files.", "The reference was calculated at its measured structure.", "The remaining notes are on the crystal's structure and ground state.", "The gap in r²SCAN is typically 20 to 30% too narrow, by our tests."], "values": {"binding_energy_from_the_valence_band_top_eV": 179.79, "binding_energy_shift_eV": 0.99, "initial_state_part_eV": -1.12, "screening_part_eV": 2.11, "binding_energy_from_the_valence_band_top_by_site_eV": {"Zr1": 180.15, "Zr2": 179.61}, "binding_energy_shift_by_site_eV": {"Zr1": 1.35, "Zr2": 0.81}, "initial_state_part_by_site_eV": {"Zr1": -0.76, "Zr2": -1.31}, "screening_part_by_site_eV": {"Zr1": 2.11, "Zr2": 2.12}, "counted_from": "the valence band's top", "reference_counted_from": "the Fermi level"}, "structure": {"cell": {"a": 4.966, "c": 10.455}, "sites": [["Zr", "2a", 0, 0, 0], ["Zr", "4d", 0, 0.5, 0.25], ["Si", "2b", 0, 0, 0.5], ["O", "8i", 0.1893, 0.1893, 0.1613], ["O", "8i", 0.201, 0.201, 0.4161]], "relaxed_in": "r²SCAN", "starting_structure": "a calculated one from the Open Quantum Materials Database"}, "ground_state": {"method": "r²SCAN", "program": "our DFT code", "energy_above_hull_meV_per_atom": 47, "magnetic_order": "none"}, "run_times": {"this_property": ["Our DFT code, r²SCAN DFPT permittivity and Born charges with their ground state (12 atoms, 75 k-points, further k-points of its own for the field's response): 14 s on 4 vCPUs (AMD EPYC).", "pydefect, image-charge correction: 1 s on 4 vCPUs (AMD EPYC).", "Its runs, timed or not, include those on its reference."]}}